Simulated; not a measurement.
{"formula": "C28H26N2Te2", "space_group": "P-1", "property": "effective masses", "method": {"name": "r²SCAN+rVV10 without spin–orbit coupling or phonons, as the bare bands' conductivity masses, averaged over each edge's carriers at 300 K", "program": "The DFT code and BoltzTraP2 26.3.1", "known_error": "We have no test on crystals of molecules, whose masses depend strongly on the functional, and whose real carriers often hop as small polarons."}, "notes": ["A carrier's mass is the harmonic mean over directions.", "The distance to the next band is the least at one k-point, among the states within 0.1 eV of the edge.", "Values are capped at 50 mₑ. A heavier mass is only rough, and the interpolation's noise can make it far too light."], "caution": "The crystal's structure or ground state is in some doubt; see the notes after the results.", "structure": {"cell": {"a": 5.853, "b": 7.662, "c": 13.825, "alpha": 100.36, "beta": 90.21, "gamma": 106.13}, "sites": [["C", "2i", 0.011, 0.036, 0.1906], ["C", "2i", 0.204, 0.3851, 0.4481], ["C", "2i", 0.2341, 0.0932, 0.8361], ["C", "2i", 0.2853, 0.4688, 0.3668], ["C", "2i", 0.2947, 0.245, 0.4708], ["C", "2i", 0.2998, 0.6807, 0.1155], ["C", "2i", 0.3241, 0.1481, 0.9341], ["C", "2i", 0.3499, 0.6823, 0.9351], ["C", "2i", 0.3819, 0.1551, 0.7631], ["C", "2i", 0.3851, 0.7327, 0.2136], ["C", "2i", 0.4444, 0.7396, 0.0404], ["C", "2i", 0.4608, 0.4122, 0.3126], ["C", "2i", 0.4483, 0.7243, 0.6632], ["C", "2i", 0.467, 0.1901, 0.4156], ["H", "2i", 0.0213, 0.1744, 0.1768], ["H", "2i", 0.0614, 0.0514, 0.2684], ["H", "2i", 0.1455, -0.0122, 0.1477], ["H", "2i", 0.1175, 0.5963, 0.0964], ["H", "2i", 0.1713, 0.6985, 0.9276], ["H", "2i", 0.2122, 0.0996, 0.9919], ["H", "2i", 0.2273, 0.1834, 0.5335], ["H", "2i", 0.314, 0.1117, 0.6868], ["H", "2i", 0.3095, 0.7634, 0.7061], ["H", "2i", 0.3369, 0.5364, 0.9074], ["H", "2i", 0.4644, 0.7646, 0.8879], ["H", "2i", 0.4624, 0.9167, 0.5656], ["H", "2i", 0.4704, 0.5228, 0.7487], ["N", "2i", 0.0425, 0.4385, 0.5117], ["Te", "2i", 0.1462, 0.6741, 0.3296]], "relaxed_in": "r²SCAN+rVV10", "starting_structure": "a measured one from the Crystallography Open Database"}, "values": {"electron_mass_mₑ": 2.9, "electron_masses_by_direction_mₑ": {"at 16° from a": 1.5, "at 19° from the normal to the ac plane": 2.7, "normal to the ab plane": "over 50"}, "electron_density_of_states_mass_mₑ": 3.1, "effective_density_of_conduction_states_at_300_K_per_cm3": 1.4e+20, "conduction_bottom_at": "Γ", "distance_to_the_next_conduction_band_eV": 1.51, "hole_mass_mₑ": 2.5, "hole_masses_by_direction_mₑ": {"at 7° from b": 1.2, "at 7° from the normal to the bc plane": 3.0, "normal to the ab plane": "over 50"}, "hole_density_of_states_mass_mₑ": 3.1, "effective_density_of_valence_states_at_300_K_per_cm3": 1.3e+20, "valence_top_at": "Γ", "distance_to_the_next_valence_band_eV": 0.03}, "ground_state": {"method": "r²SCAN+rVV10", "program": "dft", "energy_above_hull_meV_per_atom": 199, "magnetic_order": "none"}, "notes_on_the_results": {"notes": ["Electrons, whose edge lies at Γ: 1.49 mₑ at 16° from a, 2.69 at 19° from the normal to the ac plane and 1100 normal to the ab plane, with a harmonic mean of 2.88. Their density-of-states mass, with all bands and valleys, is 3.10 mₑ. At the edge's own wavevector, the next band lies 1.52 eV higher. Among the states within 0.1 eV of the edge, that vertical distance falls to about 1.51 eV.", "Holes, whose edge lies at Γ: 1.19 mₑ at 7° from b, 2.99 at 7° from the normal to the bc plane and 400 normal to the ab plane, with a harmonic mean of 2.55. Their density-of-states mass, with all bands and valleys, is 3.06 mₑ. At the edge's own wavevector, the next band lies 0.52 eV lower. Among the states within 0.1 eV of the edge, that vertical distance falls to about 0.03 eV.", "The remaining notes are on the crystal's structure and ground state.", "Its volume ends 5% smaller than in the measured structure from which it began. The calculation leaves out thermal and zero-point expansion.", "In our tests on crystals of molecules, so narrow a gap in r²SCAN+rVV10 was typically 25 to 40% narrower than HSE06's, which may itself be too narrow."]}, "run_times": {"this_property": ["r²SCAN+rVV10 single point with band energies, 5 runs (58 atoms, 18 k-points): from 36 s (bands at 51 k-points) to 2.0 min (bands at 320 k-points) on 16 vCPUs (Intel Xeon), summing to 6.9 min.", "BoltzTraP2, band interpolation and Boltzmann transport (58 atoms, 3 bands, 574 irreducible k-points): 4 s on 4 vCPUs (AMD EPYC).", "Together these used 1.8 vCPU-hours."]}}